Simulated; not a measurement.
{"formula": "SrCaSn4", "space_group": "F-43m", "property": "Mössbauer parameters", "of": {"nucleus": "119Sn"}, "method": {"name": "r²SCAN", "program": "dft", "known_error": "In our tests its isomer shifts missed 27 measured ones by 0.12 mm/s on average, and its splittings were typically a quarter off, and too large for tin(II)."}, "notes": ["The parameters are for atoms at rest. Velocities are for the γ ray of 23.87 keV. The splitting has the sign of eQVzz, for the excited level's tabulated quadrupole moment Q of −132 mb (Stone, IAEA, INDC(NDS)-0833, 2021).", "The isomer shift is against CaSnO₃ or SnO₂, from the density at the nucleus by a straight line that is fitted to the measured shifts of 27 sites. How well it ranks similar crystals hasn't been tested.", "Spin–orbit coupling is left out, which can move the gradients at and beside Sn. In our tests it moved some heavy elements' by next to nothing, and Bi's in Bi₂Se₃ by over half."], "structure": {"cell": {"a": 8.916}, "sites": [["Sr", "4a", 0, 0, 0], ["Ca", "4c", 0.25, 0.25, 0.25], ["Sn", "16e", 0.6262, 0.6262, 0.6262]], "relaxed_in": "r²SCAN", "starting_structure": "a calculated one from the Alexandria database"}, "values": {"sites": {"Sn": {"isomer_shift_mm_per_s": 2.46, "quadrupole_splitting_mm_per_s": -0.78, "Vzz_1e21_V_per_m2": 9.43, "asymmetry": 0, "Vzz_axis": "along ⟨111⟩"}}}, "ground_state": {"method": "r²SCAN", "program": "dft", "energy_above_hull_meV_per_atom": 175, "magnetic_order": "none"}, "notes_on_the_results": {"notes": ["At Sn, a coarser mesh of k-points changes the quadrupole splitting by 0.11 mm/s.", "By Löwdin's projections, Sn's valence shell holds 1.52 s and 2.69 p electrons, of which the p orbital along the axis of Vzz holds 0.74 electrons, and the two across it 0.97 each on average. These counts move charge from anions to cations, so they compare only between sites with like neighbours, and to about 0.03 electron. In our tests such counts followed large changes of a gradient, but not always those of about 10%. In a few test crystals an s electron was worth about +3.6 mm/s of shift, and a p electron −0.4."]}, "run_times": {"this_property": ["r²SCAN single point with electric field gradients, 2 runs (6 atoms): 12 s (10×10×10 k-mesh) and 19 s (13×13×13 k-mesh) on 4 vCPUs (AMD EPYC).", "r²SCAN single point (6 atoms, 8×8×8 k-mesh): 10 s on 4 vCPUs (AMD EPYC).", "Together these used 2.7 vCPU-minutes."]}}